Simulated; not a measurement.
{"material": "amorphous Ge₄₉Sb₇Se₂₂Te₂₂", "nominal_atomic_percent": {"Ge": 49.0, "Sb": 7.0, "Se": 22.0, "Te": 22.0}, "how_its_cells_were_made": "A learned potential (a NEP) cooled 6 melts of about 100 atoms (starting temperature 1200 K) at 0.7 K/ps, under 0.3 GPa, and another, PET-MAD, annealed them. VASP, in r²SCAN+rVV10 without spin, then relaxed each glass's atoms and volume at 0 K. The melts were cooled under a load, which was chosen to bring six trial glasses near their measured densities. So fast a quench leaves more disorder than a real glass has, and the composition may really crystallise or unmix.", "cell": "Number 4 of 6. One cell's values scatter about the glass's.", "atoms_in_the_cell": {"Ge": 49, "Sb": 8, "Se": 22, "Te": 22}, "structure": {"method": "A learned potential's quench, last relaxed in r²SCAN+rVV10 by our DFT code.", "cubic_cell_side_angstrom": 14.316, "positions_angstrom": {"Ge": [[6.49, 9.54, 11.37], [9.71, 9.69, 9.32], [5.87, 5.96, 4.38], [8.96, 13.1, 11.6], [2.93, 11.07, 13.59], [13.43, 10.52, 0.48], [2.15, 11.94, 7.84], [8.91, 9.4, 11.67], [13.16, 5.7, 13.79], [8.06, 8.89, 7.64], [0.59, 9.56, 9.94], [11.02, 5.96, 9.14], [12.57, 6.25, 2.78], [10.61, 8.52, 2.04], [0.57, 6.0, 10.2], [9.83, 5.47, 11.25], [4.75, 4.74, 0.96], [5.64, 13.33, 3.23], [11.58, 12.87, 4.35], [1.45, 11.3, 1.19], [10.3, 12.1, 9.66], [0.82, 9.36, 4.89], [0.8, 3.96, 13.15], [9.47, 7.3, 12.79], [9.47, 13.81, 8.04], [11.39, 0.91, 4.92], [5.33, 8.17, 13.07], [5.92, 5.7, 12.92], [13.45, 1.71, 3.77], [1.15, 4.27, 2.64], [9.64, 7.68, 6.0], [12.78, 12.49, 9.4], [4.63, 1.69, 6.81], [9.04, 2.17, 10.06], [8.83, 3.63, 0.07], [7.62, 0.18, 4.29], [9.55, 1.49, 3.41], [2.13, 1.64, 9.22], [3.1, 4.89, 6.77], [8.58, 12.86, 5.98], [6.87, 3.78, 3.77], [10.87, 12.92, 1.96], [3.34, 13.78, 4.4], [14.23, 14.01, 2.52], [2.3, 12.32, 11.5], [13.2, 0.43, 8.54], [14.2, 2.0, 10.21], [5.3, 11.53, 14.02], [3.66, 11.21, 4.37]], "Sb": [[10.4, 11.21, 12.93], [1.44, 6.65, 4.76], [7.28, 4.87, 10.58], [6.29, 10.71, 3.85], [4.14, 3.31, 8.94], [0.64, 2.9, 5.69], [1.11, 0.39, 7.05], [11.04, 1.6, 7.49]], "Se": [[6.16, 9.49, 0.63], [5.97, 2.69, 1.89], [2.94, 9.99, 6.36], [7.54, 0.42, 9.07], [12.88, 13.04, 0.64], [11.38, 7.93, 14.06], [5.89, 13.56, 0.81], [4.63, 13.64, 6.61], [12.67, 9.7, 2.68], [2.05, 13.64, 1.55], [2.43, 9.73, 2.85], [5.35, 5.89, 6.67], [14.17, 1.79, 12.56], [10.2, 11.21, 5.3], [14.01, 10.93, 7.93], [2.92, 10.64, 9.86], [6.01, 11.89, 11.73], [10.06, 0.74, 1.21], [13.52, 7.12, 11.8], [7.97, 6.13, 0.03], [0.68, 6.67, 2.09], [4.09, 6.37, 2.89]], "Te": [[3.54, 0.22, 10.88], [12.92, 3.48, 1.92], [3.33, 2.81, 4.72], [9.2, 11.06, 1.21], [13.0, 6.18, 5.4], [7.92, 7.43, 3.9], [5.93, 8.31, 9.12], [13.98, 12.19, 11.71], [10.92, 0.62, 11.3], [13.34, 4.25, 8.94], [11.17, 3.89, 12.82], [9.24, 5.39, 7.35], [14.13, 12.45, 4.6], [2.74, 8.54, 12.99], [7.12, 2.22, 5.96], [7.29, 2.57, 12.24], [6.74, 11.13, 6.7], [2.57, 4.85, 11.37], [11.87, 8.38, 8.6], [9.43, 4.1, 3.38], [1.61, 7.49, 8.37], [2.58, 3.05, 0.57]]}}, "density": {"method": "The volume that VASP's r²SCAN+rVV10 gave after the learned potential's quench.", "known_error": "It was about 4% under the measured density in 32 chalcogenide glasses and films.", "g_per_cm3": 5.14}, "thermal_conductivity": {"method": "Calculated by the harmonic theory of Allen and Feldman, in r²SCAN+rVV10 without spin, by our plane-wave PAW DFT code. That relaxed the cell's atoms again at its volume, to 0.003 eV/Å, and found its force constants by perturbation theory, at 300 eV and Γ. They were interpolated to 4×4×4 wavevectors. The long-ranged forces of the Born charges are left out in this cell, where the filled and empty levels at that k-point, which may be a defect's, lie within 0.5 eV, and the levels there are smeared by 0.05 eV. A mode's diffusivity sums its couplings to the others by the heat flux, and we gave that sum's delta function a Gaussian's standard deviation of 0.38 meV, which is four spacings of the lower half of the modes. The modes have Bose–Einstein statistics, and the structure is frozen at every temperature. Anharmonicity, the long free paths of sound waves, any electrons' heat and a film's interfaces are left out.", "known_error": "It usually reads low, and it failed its check on changes. For about 35 chalcogenide glasses and films at room temperature, it gave a median of about 0.75 of the measured value, and 0.6 to 1.15 for eight in ten. Most bulk selenides read about 0.7, as did Ge₂Sb₂Te₅, the best-measured film, while one laboratory's films and two Te-rich glasses mostly read high. It followed the changes among bulk Ge–Ga–Se glasses, but among like tellurides it did worse than assuming none. Other temperatures are unchecked, and many such glasses soften or crystallise below 600 K.", "at_300_k_w_per_m_k": 0.158, "along_x_y_and_z_at_300_k_w_per_m_k": [0.159, 0.159, 0.157], "by_temperature_w_per_m_k": {"100 K": 0.145, "150 K": 0.153, "200 K": 0.156, "250 K": 0.157, "300 K": 0.158, "400 K": 0.159, "500 K": 0.16, "600 K": 0.16}}, "run_times": ["r²SCAN+rVV10 relaxation, perturbation theory and Allen–Feldman sums in our DFT code (101 atoms): 980 s on 16 vCPUs (AMD EPYC)."]}